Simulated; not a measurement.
{"formula": "HfPtGa", "space_group": "P-62m", "property": "orbital make-up of the electronic states", "method": {"name": "r²SCAN, with Löwdin's projections of the states", "program": "our DFT code", "known_error": "In our tests on 61 crystals, our DFT code and VASP agreed within 0.05 eV on a centre and 1 point on a share nine times in ten, but another choice of orbitals often changes a share by 10 to 60% of itself, and typically moves a centre by 0.1 eV, or by 0.3 for an early metal's d and 0.7 for a metal's p."}, "notes": ["Our DFT code projects the states on free atoms' orbitals, made orthogonal by Löwdin's method, and our own script averages over energy, so counts and shares are approximate.", "A shell's centre is the mean energy of the middle 80% of its filled states, over all its element's atoms, and its marks are the means around their 10% and 90% points. Its count includes its share of the bonds, so a formally empty shell has one too.", "Energies are from the Fermi level, and states are counted down to −12 eV, or −17 for Hf 5d, Ga 4s and Ga 4p. A shell may have gaps between its marks, so its centre is a mean and needn't be a level. Weight in a distant band can pull a mark far out, and the centre too.", "Densities of states are of both spins, and are converged to about 5%, except beside narrow peaks and in dips. Those at the Fermi level are averaged over about 0.1 eV, so beside a steep edge they take in its tail.", "The rest of the states lies in shells that aren't named, such as most elements' outer s, or in no orbital, as between the atoms. Most metals' empty p shells aren't projected on, so their neighbours' counts and shares take in part of that weight.", "These states are calculated without spin–orbit coupling, which would split Hf 5d and Pt 5d."], "values": {"filled_shells": {"Hf 5d": {"electrons_per_atom": 2.9, "centre_eV": -3.22, "lower_mark_eV": -6.8, "upper_mark_eV": -0.6}, "Pt 5d": {"electrons_per_atom": 8.8, "centre_eV": -4.52, "lower_mark_eV": -5.9, "upper_mark_eV": -2.8}, "Ga 4s": {"electrons_per_atom": 1.1, "centre_eV": -7.46, "lower_mark_eV": -9.8, "upper_mark_eV": -2.6}, "Ga 4p": {"electrons_per_atom": 2.5, "centre_eV": -3.64, "lower_mark_eV": -7.4, "upper_mark_eV": -0.8}}, "states_at_the_fermi_level_per_eV_per_atom": 0.18, "mean_states_per_eV_per_atom_in_ranges_from_the_fermi_level": {"−1.5 to 0 eV": 0.47, "−0.3 to 0 eV": 0.19, "0 to 0.3 eV": 0.21, "0 to 1.5 eV": 0.56}, "shares_at_the_fermi_level_percent": {"Hf 5d": 51, "Ga 4p": 18, "Pt 5d": 17, "Ga 4s": 2, "the rest": 13}, "states_at_the_fermi_level_per_eV_per_atom_of_its_element": {"Hf 5d": 0.28, "Pt 5d": 0.092, "Ga 4s": 0.011, "Ga 4p": 0.096}}, "structure": {"cell": {"a": 7.113, "c": 3.547}, "sites": [["Hf", "3f", 0.3953, 0, 0], ["Pt", "1a", 0, 0, 0], ["Pt", "2d", "1/3", "2/3", 0.5], ["Ga", "3g", 0.7343, 0, 0.5]], "relaxed_in": "r²SCAN", "starting_structure": "a calculated one from the Alexandria database"}, "ground_state": {"method": "r²SCAN", "program": "our DFT code", "energy_above_hull_meV_per_atom": 12, "magnetic_order": "none"}, "notes_on_the_results": {"notes": ["Within 1.5 eV of the Fermi level the density of states, per eV and atom and averaged over about 0.1 eV, is highest (0.95) at +1.00 eV. Within 1.5 eV of the Fermi level it is lowest (0.18) at −0.10 eV.", "The remaining notes are on the crystal's structure and ground state.", "The crystal lies 12 meV per atom above another structure of this formula, one from the Materials Project in space group P-62c."]}, "run_times": {"this_property": ["Our DFT code, r²SCAN single point with density of states (9 atoms, 360 k-points, 2,299-point k-mesh for the density of states): 21 s on 16 vCPUs (AMD EPYC)."]}}